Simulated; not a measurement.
{"formula": "AuS", "space_group": "C2/m", "property": "spin–orbit splittings at the band edges", "method": {"name": "r²SCAN with spin–orbit coupling", "program": "dft", "known_error": "In our tests on 11 semiconductors with no atom heavier than tellurium, r²SCAN's split-off energies were typically 5% under the measured ones (in Carrier and Wei, arXiv:cond-mat/0403409), while its gaps are usually too narrow, and its spin splittings have had only one test against measurement (Sakano et al., arXiv:1205.3005)."}, "notes": ["The bands, and so the gap, were made self-consistent with spin–orbit coupling, with no atom moved.", "The crystal has an inversion, which with time reversal keeps every level twofold, so no band's spins are split.", "Coordinates of k are in the reciprocal axes of the conventional cell."], "caution": "The crystal's structure or ground state is in some doubt; see the notes after the results.", "structure": {"cell": {"a": 12.129, "b": 3.518, "c": 8.175, "beta": 103.91}, "sites": [["Au", "4i", 0.0397, 0, 0.297], ["Au", "4i", 0.3551, 0, 0.9861], ["S", "4i", 0.3277, 0, 0.6941], ["S", "4i", 0.4057, 0, 0.2791]], "relaxed_in": "r²SCAN+rVV10", "starting_structure": "a calculated one from the Alexandria database"}, "values": {"r²SCAN_gap_without_the_coupling_eV": 0.15, "r²SCAN_gap_with_the_coupling_eV": 0.19, "valence_top_at": "zone-boundary point k = (0, 0, 0.5)", "conduction_bottom_at": "near k = (1, 0.29, 0)", "valence_spin_splitting_meV": 0, "valence_spin_splitting_coefficient_α_eV_Å": 0, "conduction_spin_splitting_meV": 0, "conduction_spin_splitting_coefficient_α_eV_Å": 0}, "ground_state": {"method": "r²SCAN+rVV10", "program": "dft", "energy_above_hull_meV_per_atom": 6, "magnetic_order": "none"}, "notes_on_the_results": {"notes": ["Without the coupling, neither edge is a threefold level that lies clear of the other bands, so no split-off energy is given.", "The remaining notes are on the crystal's structure and ground state.", "The crystal lies 6 meV per atom above another structure of this formula, one from our own calculations in space group C2/m too but with its atoms arranged differently.", "In r²SCAN+rVV10, a gap as narrow as this crystal's is often half the real one, or less."]}, "run_times": {"this_property": ["r²SCAN single point, 2 runs (8 atoms): 6 s (60 k-points) and 11 s (240 k-points) on 4 vCPUs (AMD EPYC).", "r²SCAN single point with band energies (8 atoms, 144 k-points, bands at 231 k-points): 9 s on 16 vCPUs (AMD EPYC).", "r²SCAN single point with band energies, 2 runs (8 atoms, 144 k-points): 12 s (bands at 45 k-points) and 13 s (bands at 61 k-points) on 4 vCPUs (AMD EPYC).", "r²SCAN+SOC single point with band energies (8 atoms, 108 k-points, with a search for the band edges over many further k-points): 19 s on 16 vCPUs (AMD EPYC).", "Together these used 10 vCPU-minutes."]}}